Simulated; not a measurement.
{"formula": "Cu2MgO4", "space_group": "I4_1/a", "property": "point defect", "of": {"defect": "C on O's site"}, "method": {"name": "r²SCAN supercell at one k-point, searched from several starting structures in PBEsol, corrected for its size, and set against HSE06's band edges", "program": "VASP 6.6.1, with our DFT code for the band edges and the permittivity, our DFT code for the search for higher spins, and pydefect 0.10.1 for the correction", "known_error": "Twenty-four acceptors' levels were 0.26 eV from measured ones on average, and mostly too deep; formation energies were 0.5 eV off for Schottky and Frenkel pairs, nearly all in halides, and a like calculation of neutral oxygen vacancies was 0.8 eV off."}, "notes": ["Charges from +4 to −2 were calculated, in a supercell of 84 atoms whose images lie 9.7 Å apart. There, at one mean-value k-point, away from Γ, VASP relaxed 22 defect structures with PBEsol, and then, with r²SCAN, the best at each charge that the defect held. A relaxation stops, often at its first step in the second functional, once it is predicted to gain under 4 meV more in the first or 8 meV in the second, and that gain is counted. One that runs out of steps may have up to 50 meV left. The size correction (after Kumagai and Oba) uses a static permittivity of 11 to 24 by axis.", "Only the nearest neighbours are listed, so longer bonds may be left out.", "The remaining notes are on the crystal's structure and ground state.", "In our tests on oxides and fluorides of Cu or Ag that is beyond divalent, the gap in r²SCAN was typically 45 to 65% narrower than HSE06's, which may itself be too wide."], "caution": "Some of these results are doubtful; see the notes after them.", "structure": {"origin_choice": 2, "cell": {"a": 5.368, "c": 9.313}, "sites": [["Cu", "8c", 0, 0, 0], ["Mg", "4b", 0, 0.25, 0.625], ["O", "16f", 0.1569, 0.0468, 0.8272]], "relaxed_in": "r²SCAN", "starting_structure": "a calculated one from the Materials Project"}, "values": {"host_band_gap_eV": 2.12, "stable_charges": null, "transition_levels": [{"charges": "+3/+1", "above_valence_band_eV": null, "below_conduction_band_eV": null}, {"charges": "+1/0", "above_valence_band_eV": null, "below_conduction_band_eV": null}], "formation_energy_with_fermi_level_at_valence_band_top_eV": {"+3": null, "+2": 5.41, "+1": 6.53, "0": null}, "formation_energy_with_fermi_level_in_mid_gap_eV": null, "growth_for_these_energies": {"chemical_potentials_from_elements_at_0_K_eV": {"C": -5.11, "O": 0.0}, "in_equilibrium_with": ["the phases into which the crystal would decompose, in its place", "solid MgO from the Materials Project", "solid MgCO₃ from the Materials Project"]}, "unpaired_electrons": {"+3": 1, "+1": 1}}, "ground_state": {"method": "r²SCAN", "program": "our DFT code", "energy_above_hull_meV_per_atom": 12, "magnetic_order": "none"}, "notes_on_the_results": {"notes": ["Aligned by the mean electrostatic potential, HSE06's valence-band top lies 0.93 eV below r²SCAN's, and its conduction-band bottom 0.33 eV above r²SCAN's, whose gap is 0.86 eV with the supercell's settings. Unless it is said below, a deep level stays put while those edges move, so its depth changes by that edge's shift.", "The level (+1/0) isn't given: a further electron may well be held like the one before it, but this method can't show how deeply. It isn't known whether the defect can turn negative.", "At a charge of +1, with one unpaired electron and 51% of the atoms' spin on one Cu, it has 2 O at 1.29 to 1.34 Å and 2 Cu at 1.86 to 1.89 Å, where O had 2 Cu at 1.83 Å and 1 Mg at 2.19 Å (of which 1 Mg is now 2.77 Å away), and lies 1.2 Å off the site. At a charge of +3, with one unpaired electron and 54% of the atoms' spin on one Cu and one O, it has 2 O at 1.28 Å and 1 Cu at 1.95 Å, where O had 2 Cu at 1.83 Å and 1 Mg at 2.19 Å (of which 1 Cu is now 3.58 Å away and 1 Mg is now 2.80 Å away), and lies 1.8 Å off the site, and one Cu atom has moved 1.1 Å away from the defect's site.", "By these energies the crystal can't form from O₂ at 1000 K and 1 bar (−1.10 eV for O), so, of the growths that its competing phases allow, the one that needs the least of that gas is taken, whether or not it is the best. These energies put the crystal 10 meV per atom above its competing phases of other formulas, which is within the functional's error, so it is taken as level with them, which narrows the chemical potentials' range or fixes them.", "Where a closed shell's last filled and first empty orbitals lay close in energy and were at least partly localised, our DFT code relaxed it in r²SCAN both without spin and as a triplet. For the charge of +2, where they lay 0.20 eV apart, the triplet was then relaxed in VASP too, and there it lies 0.04 eV higher than the closed shell. So the spin at +2 is unsure in r²SCAN. For the charge of 0, where they lay 0.21 eV apart, the triplet was then relaxed in VASP too, and there it lies 0.24 eV lower than the closed shell, and so takes its place. No state with opposed spins and no net moment was sought.", "This method gives each carrier all of its band edge's move from r²SCAN to HSE06, or none of it, though a carrier may really take a part. Carriers that several atoms near the defect share are given none, which may leave the calculated state too low at a charge of +3. Carriers in a wide orbital are given all of it, which raises the calculated state by 1.9 eV at a charge of +4, and may be too much. So the energy at a charge of +4 or +3 turns on that, and isn't settled. That leaves the list of stable charges and the level (+3/+1) unsettled.", "These further numbers aren't settled. By r²SCAN's own states, at +4, +3, +2, +1 and 0, (+1/0) lies 0.56 eV inside the conduction band.", "These numbers aren't settled, and are only for information. With the Fermi level at the valence-band top, the formation energy came out at 5.76 eV at a charge of +4, 4.22 eV at +3 and 8.52 eV or less at 0. A bound isn't a run's energy, but that of the next charge with a weakly bound carrier added. Counted from the valence-band top, the runs put the level (+3/+1) at 1.15 eV. In mid-gap the formation energy came out at 7.40 eV.", "With two or more holes, this defect may have a lower structure than the search found, since the atoms around it can then bond or move in more ways than were tried. So the values that this is likeliest to change aren't given, and the others are for the structures that were found.", "The remaining notes are on the crystal's structure and ground state.", "The crystal's relaxation moved far from the starting structure."]}, "run_times": {"this_property": ["Our DFT code, r²SCAN single point (14 atoms, 75 k-points): 6 s on 4 vCPUs (AMD EPYC).", "Our DFT code, HSE06 single point with band energies (14 atoms, 5×5×5 k-mesh, bands at 1 k-point): 52 s on 16 vCPUs (AMD EPYC).", "Our DFT code, r²SCAN single point with band energies (14 atoms, 128 k-points, bands at 4 k-points): 9 s on 4 vCPUs (AMD EPYC).", "Our DFT code, r²SCAN DFPT Γ-point phonons, permittivity and Born charges with their ground state (14 atoms, 6×6×6 k-mesh, further k-points of its own for the field's response): 41 s on 16 vCPUs (AMD EPYC).", "pydefect, finite-size charge corrections, 26 runs: 2 to 4 s each on 4 vCPUs (AMD EPYC), summing to 73 s.", "Our DFT code, r²SCAN relaxation of a supercell's atoms, to compare its spins, 4 runs (84 atoms, 1 k-point): from 68 s (2 steps) to 4.4 min (spin-polarised, 5 steps) on 4 vCPUs (Intel Xeon), summing to 10 min.", "Its runs, timed or not, include those on the perfect crystal, and any on an element, but not those behind its hull of competing phases."]}}